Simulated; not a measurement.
{"formula": "BaCrNiAs2", "space_group": "I-4m2", "property": "relaxed structure and formation energy", "method": {"name": "r²SCAN", "program": "dft", "known_error": "On magnetic metals in our tests, it missed measured formation enthalpies by 0.08 eV per atom and volumes by 2% on average. Its competing phases and elements may have used any of our builds. Put on one zero, their energies agreed within 0.13 meV per atom in nine of ten, but about one magnetic run in fifty ended in another state."}, "notes": ["A learned potential took the relaxation's first steps, and DFT finished it. No distortion of lower symmetry was looked for, except any that an order of spins or orbitals brings, so the crystal may be unstable against one.", "The hull is built from a list of measured and predicted phases of these elements, in the same method. Most of those were relaxed by a learned potential and then loosely by DFT, which in a few left the potential's cell as it was.", "In our tests the cohesive energies of 22 transition metals missed by 0.4 eV per atom on average, and a compound carries its elements' errors in proportion.", "The states at the Fermi level are averaged over about 0.1 eV.", "Our list of phases has no other structure of this formula, so none was compared.", "r²SCAN puts the magnetic metals Cr, Fe and Co too low in energy beside many of their compounds, so one that has been made can seem unstable, most of all where that element is among its competing phases. In our tests, the formation energies of CoSb, Co₂P, Zr₂Co, HfCo₂, FeGe, FeSi and Cr₃Si lay about 0.1 to 0.2 eV per atom above measured ones, but those of Pt's alloys with Cr or Fe (CrPt₃, FePt, FePt₃ and Fe₃Pt) lay about as far below.", "r²SCAN can give a metal moments that are too large, or that the real one lacks, and can choose the wrong order."], "values": {"formation_energy_eV_per_atom": -0.775, "energy_above_hull_meV_per_atom": 0, "cohesive_energy_eV_per_atom": 3.96, "band_gap_eV": 0.0, "states_at_fermi_level_per_eV_per_atom": 0.3, "unenhanced_sommerfeld_coefficient_mJ_per_K2_per_mol_of_atoms": 0.71, "density_g_per_cm3": 6.26, "volume_Å3_per_atom": 21.09, "magnetic_order": "ferrimagnetic", "kind_of_order_is_decided_in_this_method": true, "net_moment_μB_per_formula_unit": 2.0, "dimensions_of_bonding": 3, "is_polar": false, "nearest_neighbours_Å": {"Cr–As": 2.43, "Ni–As": 2.43, "Ba–As": 3.42}, "neighbours": {"Ba": "8 As at 3.42 Å [BaAs₈ cube]", "Cr": "4 As at 2.43 Å and 4 Ni at 2.82 Å [CrAs₄ tetrahedron]", "Ni": "4 As at 2.43 Å and 4 Cr at 2.82 Å [NiAs₄ tetrahedron]", "As": "2 Cr at 2.43 Å, 2 Ni at 2.43 Å and 4 Ba at 3.42 Å"}, "shortest_distances_of_other_pairs_Å": {"Ba–Cr": 3.86, "Ba–Ni": 3.86, "Ba–Ba": 3.99, "Cr–Cr": 3.99, "Ni–Ni": 3.99}, "lowest_mixture_of_other_formulas": [{"formula": "BaCr2As2", "space_group": "I4/mmm", "share_of_atoms": 0.5, "formation_energy_eV_per_atom": -0.744, "structure_is_from": "the Materials Project"}, {"formula": "BaNi2As2", "space_group": "I4/mmm", "share_of_atoms": 0.5, "formation_energy_eV_per_atom": -0.748, "structure_is_from": "the Materials Project"}], "energy_above_that_mixture_meV_per_atom": -29}, "structure": {"cell": {"a": 3.993, "c": 13.225}, "sites": [["Ba", "2a", 0, 0, 0], ["Cr", "2c", 0, 0.5, 0.25], ["Ni", "2d", 0, 0.5, 0.75], ["As", "4e", 0, 0, 0.3542]], "relaxed_in": "r²SCAN", "before_relaxation": {"source": "a guess, made by putting other elements into another crystal's structure, and relaxing or resizing it with learned potentials", "space_group": "I-4m2", "cell": {"a": 4.008, "c": 13.081}, "sites": [["Ba", "2a", 0, 0, 0], ["Cr", "2c", 0, 0.5, 0.25], ["Ni", "2d", 0, 0.5, 0.75], ["As", "4e", 0, 0, 0.3531]]}}, "notes_on_the_results": {"notes": ["Through its 8 As, Ba shares faces with 4 Ba, edges with 4 Ba, 4 Cr and 4 Ni, and corners with 8 Cr and 8 Ni. Through its 4 As, Cr shares edges with 4 Ba and 4 Ni, and corners with 8 Ba and 4 Cr (Cr–As–Cr 111°). Through its 4 As, Ni shares edges with 4 Ba and 4 Cr, and corners with 8 Ba and 4 Ni (Ni–As–Ni 111°).", "The formation energy is relative to bcc Ba, antiferromagnetic bcc Cr, ferromagnetic fcc Ni and black As (not its usual form).", "The relaxed crystal is itself among the listed phases, one built by analogy with a form of BaMnNiAs₂."]}, "run_times": {"relaxation_and_ground_state": ["The learned potential PET-OMat, first guess at the structure, which DFT may not use (5 atoms): 8 s on 4 vCPUs (AMD EPYC).", "r²SCAN single point, 2 runs (5 atoms, spin-polarised): 21 s (100 k-points) and 47 s (400 k-points, light settings) on 4 vCPUs (Intel Xeon).", "r²SCAN relaxation (5 atoms, 400 k-points, spin-polarised, 5 steps): 36 s on 4 vCPUs (Intel Xeon).", "r²SCAN relaxation (10 atoms, 196 k-points, spin-polarised, 5 steps): 16 s on 16 vCPUs (Intel Xeon).", "r²SCAN single point, 8 runs: from 10 s (5 atoms, 400 k-points, light settings) to 44 s (5 atoms, 972 k-points, spin-polarised) on 4 vCPUs (Intel Xeon), summing to 3.5 min.", "r²SCAN single point, 4 runs (spin-polarised): from 15 s (10 atoms, 432 k-points) to 1.7 min (20 atoms, 256 k-points) on 16 vCPUs (Intel Xeon), summing to 2.5 min.", "r²SCAN single point with band energies (5 atoms, 1,024 k-points, bands at 184 k-points, spin-polarised): 43 s on 16 vCPUs (Intel Xeon).", "r²SCAN single point with band energies, 3 runs (5 atoms, 1,024 k-points, spin-polarised): from 40 s (bands at 10 k-points) to 45 s (bands at 15 k-points) on 4 vCPUs (Intel Xeon), summing to 2.1 min.", "Together these used 86 vCPU-minutes."]}}